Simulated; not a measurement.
{"formula": "BaGa2(P2O7)2", "space_group": "P-1", "property": "Seebeck coefficient against doping and temperature", "of": {"carriers": "electrons"}, "method": {"name": "Boltzmann equation at a constant relaxation time, on HSE06's bands with spin–orbit coupling, as our own script fitted them to its levels and r²SCAN's", "program": "The DFT code and BoltzTraP2 26.3.1", "known_error": "In our only tests with gaps over 1 eV in r²SCAN, on three oxides and TiCoSb, whose gaps reach 2.2 eV, it fell short of all 14 measured coefficients, typically by a third."}, "notes": ["BoltzTraP2 interpolated the bands from 274 k-points that symmetry leaves distinct, and misses further points near the edges by about 2 meV.", "Each mass is that of one parabolic band with as many electrons and the same conductivity or Seebeck coefficient.", "The values without an axis are for grains of all orientations side by side. In so low a symmetry the axes are the conductivity's principal ones, which are found anew at each doping and temperature.", "While one sign of carrier conducts, the coefficient depends on how the relaxation time changes with energy, and not on its length. The second set of values has scattering in proportion to the density of states, which in doped crystals missed measurements by more, nearly always falling short, and sometimes had the wrong sign.", "The highest power factor is sought among the dopings of 10¹⁷ to 10²¹ per cm³ that give the coefficient the carriers' own sign, and leave the Fermi level within 0.5 eV of the gap.", "Doping only moves the Fermi level in the static crystal's bands, which is crude at 10²¹ per cm³. Phonon drag and polarons are left out, and whether the crystal can be so doped or so heated isn't calculated.", "The remaining notes are on the crystal's structure and ground state.", "The gap in r²SCAN is typically 20 to 30% too narrow, by our tests."], "caution": "Some of these results are doubtful; see the notes after them.", "structure": {"cell": {"a": 6.104, "b": 6.173, "c": 7.823, "alpha": 96.6, "beta": 101.47, "gamma": 105.29}, "sites": [["Ba", "1a", 0, 0, 0], ["Ga", "2i", 0.3752, 0.6915, 0.2285], ["P", "2i", 0.1827, 0.4641, 0.8071], ["P", "2i", 0.4813, 0.2451, 0.3361], ["O", "2i", 0.0678, 0.6828, 0.2672], ["O", "2i", 0.2157, 0.6416, 0.9695], ["O", "2i", 0.2574, 0.6038, 0.6573], ["O", "2i", 0.3134, 0.3637, 0.2401], ["O", "2i", 0.3338, 0.3047, 0.841], ["O", "2i", 0.4316, 0.0159, 0.2172], ["O", "2i", 0.4672, 0.232, 0.5233]], "relaxed_in": "r²SCAN", "starting_structure": "a guess, made by putting other elements into another crystal's structure, and relaxing or resizing it with learned potentials"}, "values": {"net_doping_per_cm3": [1e+18, 1e+19, 1e+20, 1e+21], "seebeck_coefficient_microvolt_per_K": {"300 K": [-409, -217, -71, null], "600 K": [-499, -303, -128, null], "900 K": [-552, -356, -171, null]}, "seebeck_coefficient_with_scattering_by_density_of_states_microvolt_per_K": {"300 K": [-359, -174, -45, null], "600 K": [-449, -255, -89, null], "900 K": [-501, -304, -125, null]}, "seebeck_coefficient_by_axis_microvolt_per_K": {"best conducting": {"300 K": [-409, -218, -71, null], "600 K": [-500, -304, -129, null], "900 K": [-554, -357, -172, null]}, "second": {"300 K": [-408, -217, -71, null], "600 K": [-499, -303, -128, null], "900 K": [-553, -356, -172, null]}, "third": {"300 K": [-409, -217, -71, null], "600 K": [-498, -303, -127, null], "900 K": [-551, -354, -168, null]}}, "conductivity_over_relaxation_time_1e18_per_ohm_m_s": {"300 K": [0.053, 0.53, 5.1, null], "600 K": [0.052, 0.52, 5.0, null], "900 K": [0.05, 0.5, 4.8, null]}, "conductivity_over_relaxation_time_by_axis_1e18_per_ohm_m_s": {"best conducting": {"300 K": [0.058, 0.58, 5.5, null], "600 K": [0.056, 0.56, 5.4, null], "900 K": [0.054, 0.54, 5.3, null]}, "second": {"300 K": [0.054, 0.54, 5.1, null], "600 K": [0.052, 0.52, 5.0, null], "900 K": [0.05, 0.5, 4.9, null]}, "third": {"300 K": [0.049, 0.48, 4.6, null], "600 K": [0.047, 0.47, 4.5, null], "900 K": [0.045, 0.45, 4.3, null]}}, "fermi_level_above_the_conduction_band_bottom_eV": {"300 K": [-0.06, 0.01, 0.14, null], "600 K": [-0.17, -0.04, 0.13, null], "900 K": [-0.31, -0.12, 0.1, null]}, "conductivity_mass_in_electron_masses": {"300 K": [0.53, 0.53, 0.55, null], "600 K": [0.54, 0.55, 0.57, null], "900 K": [0.56, 0.57, 0.58, null]}, "seebeck_mass_in_electron_masses": {"300 K": [0.52, 0.52, 0.53, null], "600 K": [0.52, 0.52, 0.53, null], "900 K": [0.53, 0.53, 0.53, null]}, "highest_power_factor_over_relaxation_time_1e10_W_per_m_K2_s": {"300 K": 3.0, "600 K": 8.2, "900 K": 14}, "doping_at_that_power_factor_per_cm3": {"300 K": 3e+19, "600 K": 9e+19, "900 K": 2e+20}, "seebeck_coefficient_at_that_power_factor_microvolt_per_K": {"300 K": -131, "600 K": -136, "900 K": -139}, "gap_of_these_bands_eV": 6.95}, "ground_state": {"method": "r²SCAN", "program": "dft", "energy_above_hull_meV_per_atom": 0, "magnetic_order": "none"}, "notes_on_the_results": {"notes": ["The bands are r²SCAN's, corrected by a fit to HSE06's own levels at 40 k-points. Near the edges the fit misses a point that is left out of it by about 2 meV, on average.", "The bands have a gap of 6.95 eV, against a gap of 5.77 eV in r²SCAN with spin–orbit coupling.", "Within 0.3 eV of their bottom, the conduction bands have minima at Γ (one valley).", "A null Seebeck coefficient at one doping is where the Fermi level would lie over 0.5 eV beyond the gap, which wasn't calculated."]}, "run_times": {"this_property": ["r²SCAN+SOC single point with band energies, 6 runs (21 atoms, 45 k-points): from 16 s (bands at 10 k-points) to 63 s (bands at 71 k-points) on 16 vCPUs (AMD EPYC), summing to 4.3 min.", "Gaussian-process model of a hybrid's correction to the bands, 3 runs: 2 s each on 4 vCPUs (AMD EPYC), summing to 6 s.", "HSE06+SOC single point with band energies, 2 runs (21 atoms, 18 k-points, light settings): 2.0 min (bands at 12 k-points) and 3.1 min (bands at 18 k-points) on 16 vCPUs (AMD EPYC).", "BoltzTraP2, band interpolation and Boltzmann transport (21 atoms, 12 bands, 274 irreducible k-points): 6 s on 4 vCPUs (AMD EPYC).", "BoltzTraP2, band interpolation and search for valleys (21 atoms, 12 bands, 274 irreducible k-points): 3 s on 4 vCPUs (AMD EPYC).", "Together these used 2.5 vCPU-hours."]}}